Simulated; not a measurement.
{"formula": "Sc5Mg4", "space_group": "I4/mmm", "property": "relaxed structure and formation energy", "method": {"name": "r²SCAN", "program": "dft", "known_error": "On alloys and other crystals with few anions or none in our tests, it missed measured formation enthalpies by 0.05 eV per atom and volumes by 1.5% on average. Its competing phases and elements may have used any of our builds. Put on one zero, their energies agreed within 0.13 meV per atom in nine of ten, but about one magnetic run in fifty ended in another state."}, "notes": ["A learned potential took the relaxation's first steps, and DFT finished it. No distortion of lower symmetry was looked for, except any that an order of spins or orbitals brings, so the crystal may be unstable against one.", "The hull is built from a list of measured and predicted phases of these elements, in the same method. Most of those were relaxed by a learned potential and then loosely by DFT, which in a few left the potential's cell as it was.", "In our tests the cohesive energies of 22 transition metals missed by 0.4 eV per atom on average, and a compound carries its elements' errors in proportion.", "The states at the Fermi level are averaged over about 0.1 eV.", "A label such as Sc1 counts that element's sites, in the structure's order.", "The formation energy is relative to hcp Sc (ferromagnetic in r²SCAN, unlike the real metal; the moments lower that metal by about 40 meV per Sc atom) and hcp Mg.", "Our list of phases has no other structure of this formula, so none was compared.", "r²SCAN can give a metal moments that are too large, or that the real one lacks, and can choose the wrong order."], "caution": "Some of these results are doubtful; see the notes after them.", "structure": {"cell": {"a": 9.601, "c": 4.67}, "sites": [["Sc", "2a", 0, 0, 0], ["Sc", "8h", 0.3352, 0.3352, 0], ["Mg", "8i", 0.3367, 0, 0]], "relaxed_in": "r²SCAN", "before_relaxation": {"source": "a calculated one from the Alexandria database", "space_group": "I4/mmm", "cell": {"a": 9.676, "c": 4.546}, "sites": [["Sc", "2a", 0, 0, 0], ["Sc", "8h", 0.334, 0.334, 0], ["Mg", "8i", 0.3354, 0, 0]]}}, "values": {"formation_energy_eV_per_atom": 0.01, "energy_above_hull_meV_per_atom": 46, "cohesive_energy_eV_per_atom": 2.99, "band_gap_eV": 0.0, "states_at_fermi_level_per_eV_per_atom": 0.92, "unenhanced_sommerfeld_coefficient_mJ_per_K2_per_mol_of_atoms": 2.18, "density_g_per_cm3": 2.48, "volume_Å3_per_atom": 23.92, "magnetic_order": "antiferromagnetic", "kind_of_order_is_decided_in_this_method": false, "net_moment_μB_per_formula_unit": 0.0, "dimensions_of_bonding": 3, "is_polar": false, "nearest_neighbours_Å": {"Mg–Mg": 3.14, "Sc–Sc": 3.16, "Sc–Mg": 3.22}, "neighbours": {"Sc1": "4 Mg at 3.23 Å and 8 Sc at 3.23 Å [cuboctahedron]", "Sc2": "6 Sc (2 at 3.16, 2 at 3.23 and 2 at 3.29 Å) and 6 Mg (2 at 3.22 and 4 at 3.27 Å) [cuboctahedron]", "Mg": "5 Mg (1 at 3.14 and 4 at 3.22 Å) and 7 Sc (2 at 3.22, 1 at 3.23 and 4 at 3.27 Å) [cuboctahedron]"}, "lowest_mixture_of_other_formulas": [{"formula": "Sc4Mg3", "space_group": "I4/mmm", "share_of_atoms": 0.778, "formation_energy_eV_per_atom": -0.036, "structure_is_from": "Alexandria"}, {"formula": "ScMg", "space_group": "Pm-3m", "share_of_atoms": 0.222, "formation_energy_eV_per_atom": -0.039, "structure_is_from": "the Materials Project"}], "energy_above_that_mixture_meV_per_atom": 46}, "notes_on_the_results": {"notes": ["The relaxed crystal is itself among the listed phases, one from Alexandria.", "The magnetic order is undecided, since the lowest states are too close to rank with confidence."]}, "run_times": {"relaxation_and_ground_state": ["The learned potential PET-MAD, first guess at the structure, which DFT may not use (9 atoms): 10 s on 4 vCPUs (AMD EPYC).", "r²SCAN single point, 9 runs (9 atoms): from 9 s (45 k-points, spin-polarised) to 45 s (192 k-points, spin-polarised, light settings) on 4 vCPUs (AMD EPYC), summing to 3.5 min.", "r²SCAN single point, 10 runs (spin-polarised): from 10 s to 37 s (both of those: 18 atoms, 96 k-points, light settings) on 16 vCPUs (AMD EPYC), summing to 3.1 min.", "r²SCAN relaxation, 2 runs (spin-polarised): 13 s (9 atoms, 180 k-points, 4 steps) and 18 s (18 atoms, 90 k-points, 5 steps) on 16 vCPUs (AMD EPYC).", "r²SCAN single point with band energies (18 atoms, 324 k-points, bands at 77 k-points, spin-polarised): 39 s on 16 vCPUs (AMD EPYC).", "Together these used 83 vCPU-minutes."]}}